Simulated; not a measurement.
{"formula": "BiP", "space_group": "C2/m", "property": "one free layer's structure and bands, and the energy to peel it off the crystal", "method": {"name": "r²SCAN+rVV10", "program": "dft", "known_error": "In our tests its exfoliation energies lay within the wide scatter of measurements for three crystals and 35% under the one measurement for a fourth, and of gapless layers only graphene has been compared, whose work function it put 0.3 eV too low."}, "notes": ["The layer's values leave out spin–orbit coupling.", "The layer was relaxed with about 14 Å of vacuum between its images, keeping its symmetry, and wasn't tested for distortions or unstable vibrations. Its cell is converged to about 0.3% by its stress, with any steps made between relaxations in fixed cells.", "The space group and the ground state are the bulk crystal's, as are the sizes of the errors in the later notes, though their warnings about the method hold for the layer too."], "caution": "Some of these results are doubtful; see the notes after them.", "structure": {"free_layer": {"layer_group_in_its_standard_setting": "c2/m11", "cell": {"a": 3.267, "b": 6.181, "gamma": 105.32}, "columns": ["element", "x", "y", "height_Å"], "atoms": [["Bi", 0.4645, 0.929, -1.437], ["Bi", 0.5355, 0.071, 1.437], ["P", 0.2473, 0.4945, -0.747], ["P", 0.7527, 0.5055, 0.747]], "relaxed_in": "r²SCAN+rVV10"}, "bulk_crystal": {"cell": {"a": 11.982, "b": 3.263, "c": 5.837, "beta": 108.3}, "sites": [["Bi", "4i", 0.0752, 1, 0.2636], ["P", "4i", 0.2731, 1, 0.1345]], "relaxed_in": "r²SCAN+rVV10", "starting_structure": "a calculated one from the Alexandria database"}}, "values": {"exfoliation_energy_meV_per_Å2": 29.3, "exfoliation_energy_meV_per_atom": 143, "layer_band_gap_eV": 0.0, "layer_states_at_fermi_level_per_eV_per_atom": 0.11, "layer_work_function_eV": 4.14, "layer_magnetic_order": "none", "layer_thickness_between_outermost_nuclei_Å": 2.87, "layer_strain_when_freed_percent": {"least": -0.5, "greatest": 0.1}, "layer_spacing_in_the_crystal_Å": 5.54, "shortest_contact_between_layers_Å": 3.74}, "ground_state": {"method": "r²SCAN+rVV10", "program": "dft", "energy_above_hull_meV_per_atom": 53, "magnetic_order": "none"}, "notes_on_the_results": {"notes": ["The shortest contact between the crystal's layers is Bi–Bi, which may be partly a chemical bond, unlike those in the van der Waals crystals of our tests.", "The remaining notes are on the crystal's structure and ground state.", "The crystal's relaxation began in space group P-1 with 4 atoms in the primitive cell, and ended within 0.03 Å of the higher symmetry of space group C2/m.", "Spin–orbit coupling takes the ground state's density of states at the Fermi level from 0.13 to 0.17 per eV per atom."]}, "run_times": {"this_property": ["r²SCAN+rVV10 single point, 7 runs (4 atoms, 1,836 k-points): 9 to 25 s each on 16 vCPUs, summing to 95 s.", "r²SCAN+rVV10 single point, 2 runs (4 atoms, 153 k-points, cell with vacuum): 21 to 23 s each on 4 vCPUs (Intel Xeon).", "r²SCAN+rVV10 relaxation in a fixed cell, 4 runs (4 atoms, 153 k-points, cell with vacuum): from 8 s (5 steps) to 10 s (4 steps) on 16 vCPUs (AMD EPYC), summing to 34 s.", "r²SCAN+rVV10 single point with band energies (4 atoms, 153 k-points, bands at 180 k-points, cell with vacuum): 18 s on 16 vCPUs (Intel Xeon).", "Together these used 42 vCPU-minutes."]}}